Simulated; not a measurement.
{"material": "amorphous SiO₂/largely crystalline HfO₂ with an oxide layer of 75% Pr and 25% Ba", "family": "dipole layers between amorphous silica and largely crystalline hafnia", "design": {"dopant": "Ba", "codopant": "Pr", "share": 75}, "added_cations_1e14_per_cm2": {"Ba": 1.81, "Pr": 5.44}, "method": "Learned potentials made this structure. NEP89 quenched the two films, and PET-MAD relaxed them, and then, with every mass set to 25 u, melted the middle of the stack at 5000 K, held it at 3200 K for 4.5 ps, cooled it to 1400 K in 9 ps and then to 100 K, and relaxed it. r²SCAN in our DFT code at 500 eV (PAW, Γ point, dipole correction) then relaxed it for up to 12 steps, towards 0.12 eV/Å. Atoms tagged 0 stayed where the potentials put them, and those tagged 2 moved as one body. The undoped stacks' and crystalline oxides' values were calculated beforehand in our DFT code, with the same PAW files. A threshold shift is the vacuum step of a blank, which is the same stack with a layer of HfO₂, less this stack's. The learned potential is poor for open 4f shells, so it melted La in place of Pr, and only the DFT relaxation tells the two apart. There Pr is trivalent, with its 4f electrons held in the core, so their levels are left out of the gap.", "check_against_measurements": "This method missed its check: for six elements, differences between mean shifts were 0.32 V off, where 0.25 was allowed and predicting no change gives 0.44. That supports a large change's direction, and not its size. The other quantities are unchecked. No measured shift was compared for Ba. No measured shift was compared for Pr.", "limits": "There is no silicon channel, gate metal or fixed charge, and the layer was put at the interface by hand. The potentials have no explicit long-range electrostatics. PET-MAD's energies favour large dipoles more than r²SCAN's do, so it probably exaggerates differences between layers. The slab's free faces can set its gap. The melt's height is fixed by an assumed volume for each oxide, which the added thickness mostly repeats.", "note": "This is one small glass. Its step scatters from glass to glass by 0.6 to 1.2 V, depending on the layer, so only the mean of many is a prediction. A state's shares are as our DFT code divides it among the atoms, and another division would give other shares.", "caution": "Some of these results are doubtful; see the notes after them.", "zero_of_the_shifts": "The blank only adds HfO₂ to HfO₂, which should shift nothing, yet its vacuum step lies 0.26 ± 0.05 V from that of the stack with no layer, for an unknown cause. So the zero of these shifts is unsure by about that much, and those from the blank were mostly more negative than the measured ones.", "threshold_shift_of_all_cells_V": {"mean": -0.905, "standard_error": 0.081, "cells": 128, "mean_from_the_stack_with_no_layer": -0.641}, "r2SCAN": {"vacuum_step_hafnia_less_silica_eV": -0.412, "slab_gap_eV": 3.916, "highest_filled_state_shares": {"O": 0.94, "Si": 0.0, "Hf": 0.01, "Ba": 0.0, "Pr": 0.05}, "lowest_empty_state_shares": {"O": 0.71, "Si": 0.17, "Hf": 0.02, "Ba": 0.05, "Pr": 0.05}, "threshold_shift_V": -0.336, "largest_force_left_eV_per_angstrom": 0.128, "dopants": {"Ba": {"effective_coordination_number": 4.43, "oxygen_bond_angstrom": 2.565, "share_of_its_oxygens_on_Si": 0.56, "share_of_its_oxygens_on_Hf": 0.33}, "Pr": {"effective_coordination_number": 5.06, "oxygen_bond_angstrom": 2.39, "share_of_its_oxygens_on_Si": 0.16, "share_of_its_oxygens_on_Hf": 0.76}}, "Si_O_Si_bridges": 47, "oxygens_on_one_Si": 3, "O_O_bonds": 0}, "structure_from_the_learned_potentials": {"cell_angstrom": [10.5, 10.5, 29.0], "elements": "O Si Si O Si Si O O O O O O O O Si Si O Si O O Si O Si O O O O O O O O O Si Si Si Si O Si O O O O O O O O O Si Si Si O O Si O Si Si Si O O Si O Si O O O O O O O O Si O O O O Hf O Hf Hf O O Hf O O Hf O O O O O O O O O Hf O O O O Hf Hf O Hf Hf Hf O O Hf O Hf O O Hf Hf Hf O Hf O Hf Hf O Hf O O O O O O O O O O O O Hf O O Hf O O Hf Hf O O O O O O Ba O O O Pr O Pr Pr O Pr O Ba Pr Pr O", "tags": "0011110101001001111010101000011110000011100111111000010001011110000010012121122121112112222211121212122112222122222112121111111221211112222112121111111111111111111", "positions_angstrom": [[3.792, 8.636, 7.421], [7.759, 6.128, 5.688], [9.881, 0.962, 9.124], [5.403, 9.503, 11.98], [10.465, 8.736, 8.656], [1.764, 9.924, 10.738], [2.529, 9.743, 5.492], [4.081, 5.316, 9.621], [0.84, 8.974, 7.295], [9.642, 7.328, 8.823], [9.82, 1.981, 7.824], [0.315, 0.647, 5.804], [0.84, 8.728, 10.029], [5.934, 2.507, 5.398], [5.158, 8.145, 8.162], [5.754, 0.546, 11.577], [8.055, 3.472, 11.61], [3.166, 1.206, 8.867], [4.425, 4.104, 11.781], [5.305, 6.587, 7.78], [0.035, 0.362, 13.197], [7.894, 6.068, 7.299], [4.883, 5.444, 11.025], [7.062, 10.428, 5.352], [6.524, 3.106, 9.439], [6.581, 5.103, 5.24], [7.075, 1.338, 7.55], [5.059, 8.904, 5.115], [7.426, 7.683, 5.279], [5.033, 8.331, 9.738], [2.864, 8.713, 11.521], [6.106, 0.595, 10.002], [7.443, 4.169, 10.263], [0.003, 4.905, 5.827], [1.467, 10.311, 6.577], [2.9, 5.617, 5.621], [6.392, 8.9, 7.42], [5.436, 4.038, 5.705], [2.243, 2.857, 12.436], [4.648, 6.855, 11.806], [0.751, 0.752, 9.946], [0.161, 3.307, 5.674], [8.515, 2.015, 5.501], [6.503, 5.401, 10.77], [0.577, 0.763, 14.662], [9.39, 9.954, 8.674], [3.15, 2.532, 9.869], [8.42, 1.876, 11.683], [6.09, 1.649, 8.774], [7.073, 1.446, 5.931], [10.377, 5.223, 7.426], [4.625, 1.343, 8.129], [3.629, 8.592, 5.785], [8.679, 4.917, 9.505], [6.535, 8.962, 5.781], [9.963, 1.967, 6.204], [4.356, 5.309, 8.045], [1.293, 10.41, 12.26], [9.2, 5.596, 5.106], [3.497, 2.774, 11.466], [3.098, 10.467, 9.912], [4.41, 8.4, 11.241], [8.741, 1.486, 10.156], [1.372, 5.433, 5.153], [4.016, 4.548, 5.034], [2.956, 5.472, 7.246], [5.168, 4.098, 7.32], [2.117, 0.875, 7.65], [9.72, 1.727, 12.635], [3.246, 7.139, 5.213], [9.157, 5.873, 8.279], [7.129, 1.084, 12.284], [4.233, 7.343, 23.966], [3.425, 6.825, 16.501], [0.736, 10.157, 23.921], [4.058, 7.402, 18.366], [4.104, 9.443, 14.991], [0.735, 3.537, 22.431], [4.236, 8.789, 22.444], [7.362, 0.575, 19.003], [5.987, 4.952, 21.95], [4.2, 2.292, 18.47], [4.298, 6.184, 20.027], [9.801, 9.578, 17.955], [4.234, 3.536, 22.433], [4.696, 1.149, 16.926], [2.42, 5.662, 14.273], [5.987, 10.202, 21.96], [0.734, 4.903, 23.906], [7.733, 10.156, 23.921], [7.737, 4.904, 23.906], [2.485, 4.951, 21.95], [7.539, 6.172, 19.675], [2.619, 9.074, 18.172], [2.653, 10.24, 19.789], [7.732, 2.099, 23.962], [7.27, 8.668, 15.996], [7.732, 7.344, 23.965], [2.089, 6.619, 18.844], [5.984, 6.199, 23.536], [3.085, 4.857, 15.981], [4.233, 2.097, 23.964], [0.735, 8.791, 22.446], [8.014, 2.458, 18.697], [5.605, 9.909, 16.143], [2.486, 2.422, 22.149], [9.485, 7.676, 22.155], [7.735, 8.79, 22.445], [9.484, 10.203, 21.965], [5.942, 4.994, 19.681], [5.984, 7.676, 22.153], [2.484, 10.203, 21.962], [9.484, 6.198, 23.536], [9.483, 0.955, 23.545], [2.484, 6.198, 23.536], [4.453, 3.658, 15.364], [9.326, 5.283, 19.85], [0.735, 2.099, 23.961], [0.764, 8.092, 18.04], [5.984, 0.952, 23.543], [0.746, 9.305, 20.178], [9.332, 10.196, 19.779], [5.482, 8.929, 18.044], [1.444, 3.659, 15.769], [0.749, 4.158, 20.153], [4.54, 0.829, 19.8], [4.174, 8.853, 20.313], [9.484, 2.424, 22.151], [4.239, 10.155, 23.918], [2.93, 3.989, 18.018], [4.236, 4.902, 23.907], [2.28, 1.424, 18.747], [9.736, 1.601, 19.468], [6.104, 3.294, 18.262], [2.61, 4.974, 19.842], [9.486, 4.951, 21.949], [5.983, 2.423, 22.15], [7.734, 3.538, 22.432], [2.485, 7.677, 22.154], [4.229, 3.621, 20.26], [5.975, 9.851, 19.801], [2.485, 0.954, 23.544], [7.755, 8.982, 20.362], [0.735, 7.343, 23.965], [0.636, 8.029, 16.098], [9.462, 9.674, 13.345], [8.684, 2.026, 16.839], [6.805, 0.709, 15.233], [3.127, 1.412, 14.568], [10.368, 6.113, 12.888], [5.59, 6.021, 17.907], [7.728, 3.702, 20.349], [6.682, 3.108, 15.641], [7.714, 5.024, 15.616], [7.726, 6.643, 17.098], [2.313, 7.902, 14.578], [9.208, 4.151, 18.247], [0.618, 4.275, 13.558], [9.89, 6.784, 18.671], [8.879, 7.582, 11.954], [8.941, 10.286, 15.765], [0.591, 2.8, 17.767], [4.506, 1.527, 11.982]]}, "structure_after_r2SCAN": {"cell_angstrom": [10.5, 10.5, 29.0], "elements": "O Si Si O Si Si O O O O O O O O Si Si O Si O O Si O Si O O O O O O O O O Si Si Si Si O Si O O O O O O O O O Si Si Si O O Si O Si Si Si O O Si O Si O O O O O O O O Si O O O O Hf O Hf Hf O O Hf O O Hf O O O O O O O O O Hf O O O O Hf Hf O Hf Hf Hf O O Hf O Hf O O Hf Hf Hf O Hf O Hf Hf O Hf O O O O O O O O O O O O Hf O O Hf O O Hf Hf O O O O O O Ba O O O Pr O Pr Pr O Pr O Ba Pr Pr O", "tags": "0011110101001001111010101000011110000011100111111000010001011110000010012121122121112112222211121212122112222122222112121111111221211112222112121111111111111111111", "positions_angstrom": [[3.792, 8.636, 7.421], [7.759, 6.128, 5.688], [9.868, 0.939, 9.109], [5.404, 9.474, 11.947], [10.448, 8.726, 8.644], [1.726, 9.898, 10.706], [2.529, 9.743, 5.492], [4.069, 5.307, 9.612], [0.84, 8.974, 7.295], [9.619, 7.327, 8.807], [9.82, 1.981, 7.824], [0.315, 0.647, 5.804], [0.849, 8.701, 9.978], [5.934, 2.507, 5.398], [5.158, 8.145, 8.162], [5.763, 0.5, 11.53], [8.144, 3.474, 11.568], [3.163, 1.204, 8.859], [4.353, 4.046, 11.754], [5.305, 6.587, 7.78], [-0.122, 0.18, 13.134], [7.894, 6.068, 7.299], [4.833, 5.395, 11.037], [7.062, 10.428, 5.352], [6.516, 3.071, 9.46], [6.581, 5.103, 5.24], [7.075, 1.338, 7.55], [5.059, 8.904, 5.115], [7.426, 7.683, 5.279], [5.027, 8.307, 9.738], [2.838, 8.694, 11.476], [6.148, 0.524, 9.963], [7.427, 4.149, 10.258], [0.003, 4.905, 5.827], [1.467, 10.311, 6.577], [2.9, 5.617, 5.621], [6.392, 8.9, 7.42], [5.436, 4.038, 5.705], [2.146, 2.579, 12.256], [4.588, 6.815, 11.795], [0.728, 0.73, 9.934], [0.161, 3.307, 5.674], [8.515, 2.015, 5.501], [6.464, 5.342, 10.803], [0.316, 0.392, 14.668], [9.374, 9.946, 8.634], [3.155, 2.556, 9.795], [8.414, 1.859, 11.652], [6.089, 1.619, 8.776], [7.073, 1.446, 5.931], [10.377, 5.223, 7.426], [4.625, 1.343, 8.129], [3.629, 8.592, 5.785], [8.647, 4.926, 9.497], [6.535, 8.962, 5.781], [9.963, 1.967, 6.204], [4.356, 5.309, 8.045], [1.184, 10.302, 12.232], [9.2, 5.596, 5.106], [3.469, 2.703, 11.411], [3.073, 10.476, 9.913], [4.391, 8.37, 11.245], [8.723, 1.455, 10.135], [1.372, 5.433, 5.153], [4.016, 4.548, 5.034], [2.956, 5.472, 7.246], [5.168, 4.098, 7.32], [2.117, 0.875, 7.65], [9.691, 1.645, 12.623], [3.246, 7.139, 5.213], [9.157, 5.873, 8.279], [7.088, 1.146, 12.257], [3.94, 6.49, 23.387], [3.105, 6.177, 16.009], [0.442, 9.304, 23.342], [3.767, 6.624, 17.888], [3.852, 8.72, 14.388], [0.442, 2.684, 21.852], [3.942, 7.936, 21.865], [7.078, -0.257, 18.437], [5.694, 4.099, 21.371], [3.901, 1.462, 17.917], [4.011, 5.332, 19.483], [9.437, 8.669, 17.423], [3.941, 2.683, 21.854], [4.402, 0.255, 16.431], [2.453, 4.986, 13.753], [5.694, 9.349, 21.381], [0.441, 4.05, 23.327], [7.439, 9.304, 23.342], [7.444, 4.051, 23.327], [2.192, 4.098, 21.371], [7.26, 5.304, 19.034], [2.315, 8.276, 17.628], [2.341, 9.444, 19.216], [7.439, 1.246, 23.383], [7.012, 7.838, 15.351], [7.439, 6.491, 23.386], [1.792, 5.789, 18.305], [5.69, 5.346, 22.957], [2.896, 4.207, 15.546], [3.939, 1.244, 23.385], [0.442, 7.938, 21.868], [7.769, 1.616, 18.174], [5.326, 9.072, 15.581], [2.192, 1.569, 21.57], [9.192, 6.823, 21.576], [7.441, 7.937, 21.866], [9.19, 9.35, 21.386], [5.651, 4.152, 19.089], [5.69, 6.823, 21.574], [2.191, 9.35, 21.383], [9.191, 5.344, 22.957], [9.19, 0.102, 22.966], [2.191, 5.346, 22.957], [4.205, 2.88, 15.004], [9.075, 4.425, 19.244], [0.441, 1.246, 23.382], [0.473, 7.261, 17.454], [5.691, 0.098, 22.964], [0.444, 8.457, 19.604], [9.035, 9.349, 19.232], [5.256, 8.076, 17.486], [1.086, 3.302, 15.296], [0.454, 3.334, 19.594], [4.224, 0.0, 19.25], [3.877, 8.017, 19.724], [9.19, 1.571, 21.572], [3.945, 9.302, 23.339], [2.64, 3.142, 17.46], [3.942, 4.05, 23.328], [1.972, 0.605, 18.133], [9.479, 0.732, 18.871], [5.845, 2.445, 17.679], [2.307, 4.127, 19.264], [9.192, 4.098, 21.37], [5.689, 1.57, 21.571], [7.44, 2.685, 21.853], [2.192, 6.824, 21.575], [3.947, 2.771, 19.685], [5.684, 9.042, 19.234], [2.191, 0.101, 22.965], [7.445, 8.139, 19.791], [0.441, 6.49, 23.386], [0.323, 7.364, 15.524], [9.261, 9.537, 13.008], [8.409, 1.209, 16.288], [6.487, -0.067, 14.742], [2.974, 0.708, 14.195], [10.603, 6.154, 12.686], [5.239, 5.172, 17.314], [7.45, 2.866, 19.775], [6.443, 2.346, 15.18], [7.534, 4.282, 15.035], [7.421, 5.882, 16.577], [2.033, 7.195, 13.997], [8.968, 3.268, 17.674], [0.481, 3.984, 13.172], [9.597, 5.901, 18.0], [8.689, 7.257, 12.016], [8.619, 9.541, 15.37], [0.279, 1.91, 17.009], [4.511, 1.477, 11.883]]}, "notes_on_the_results": {"known_limit": "Where our DFT code holds a lanthanide's 4f shell in the core, it uses pslibrary's PAW files with an added f projector. That projector was set by agreement with VASP, so a repeat in VASP isn't wholly independent. "}, "run_times": ["melt and quench of 2 cells with the learned potential PET-MAD, 64 runs (163 atoms): 4,009 to 5,451 s each on 4 vCPUs (AMD EPYC).", "r²SCAN relaxation in our DFT code, 128 runs (163 atoms): 138 to 1,197 s each on 16 vCPUs (AMD EPYC, Intel Xeon).", "HSE06 single point in our DFT code, 4 runs (163 atoms): 580 to 788 s each on 16 vCPUs (AMD EPYC)."]}